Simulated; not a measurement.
{"formula": "NaCrF6", "space_group": "Pnma", "property": "surface energy and band edges", "of": {"face": "(1 0 1)", "termination": "2 F (out of 3 F), with F at 0.30 Å, F (out of 3 F) at 0.79 Å and Cr at 1.07 Å beneath it as cut"}, "method": {"name": "r²SCAN+U (U = 1 eV on Cr) on a slab", "program": "dft", "known_error": "Magnets with a gap are untested, and on ten faces of other crystals ionisation energies were on average 0.8 eV too low in r²SCAN and 0.4 eV off in HSE06, and up to 1.7 and 1.1 too low. No slab in those tests had a U."}, "notes": ["The slab was started in the crystal's magnetic order, and no other was tried at the face.", "The band edges are the crystal's own, and leave out the face's states in the gap.", "The moments are sizes, for each element's outermost atoms, however deep those lie. Each is within a sphere whose radius is about 0.4 of its atom's shortest bond, so a change in that bond at the face changes the value by that alone.", "The cut isn't flat, but goes round some atoms.", "The cut breaks 8.5 Na–F (2.30 to 2.35 Å) bonds per nm², for the two new faces together.", "The slab is bare and stoichiometric. A learned potential (PET-OMat) chose its cut and starting positions, from which r²SCAN+U relaxed it, with its middle held. A reconstruction may have been missed.", "The remaining notes are on the crystal's structure and ground state.", "In our tests on five chlorides and bromides, the gap in r²SCAN with a U was up to 1.5 eV too narrow. We have tested no fluoride, whose gap may be several eV too narrow.", "r²SCAN+U can choose the wrong magnetic order, or give one to a crystal that really has none."], "caution": "Some of these results are doubtful; see the notes after them.", "values": {"surface_energy_J_per_m2": 0.16, "ionisation_energy_eV": 9.13, "electron_affinity_eV": 8.23, "gap_at_face_eV": 0.51, "filled_surface_states_above_valence_top_eV": 0.4, "tensile_surface_stress_averaged_over_directions_N_per_m": 0.2, "outer_atoms_move_out_from_slab_middle_A": {"F": -0.1}, "moment_within_spheres_of_topmost_atoms_μB": {"Cr": 0.84}, "their_moment_within_spheres_in_the_crystal_μB": {"Cr": 0.85}}, "structure": {"cell": {"a": 9.417, "b": 5.836, "c": 7.603}, "sites": [["Na", "4c", 0.0028, 0.25, 0.1651], ["Cr", "4c", 0.23, 0.25, 0.6169], ["F", "4c", 0.1653, 0.25, 0.4003], ["F", "4c", 0.305, 0.25, 0.8217], ["F", "8d", 0.1072, 0.0339, 0.6749], ["F", "8d", 0.1419, 0.5365, 0.0494]], "relaxed_in": "r²SCAN+U (U = 1 eV on Cr)", "starting_structure": "a calculated one from the Materials Project", "slab": {"atoms": 96, "thickness_A": 17.7, "surface_cell": {"a": 5.84, "b": 12.1, "gamma": 90.0}}}, "ground_state": {"method": "r²SCAN+U", "program": "dft", "energy_above_hull_meV_per_atom": 0, "magnetic_order": "ferromagnetic", "kind_of_order_is_decided_in_this_method": false}, "notes_on_the_results": {"notes": ["A calculation of the band edges in HSE06 failed.", "In the slab's middle, the orbitals that have a U started from the crystal's own filling. Near its faces they went on from a thinner slab's, which had started from that too. The free atoms were slightly shaken. Some or all of the outer Cr ions ended in another filling than the crystal's. The outer ions' other fillings weren't searched, and one may lie lower.", "Another cut of this face gives 0.18 J/m².", "The remaining notes are on the crystal's structure and ground state.", "The magnetic order is undecided, since the lowest states are too close to rank with confidence.", "The gap depends on the order: in r²SCAN+U and on the same k-points, another state, with opposed spins and no net moment, has a gap that is 0.13 eV wider."]}, "run_times": {"this_property": ["The learned potential PET-OMat, first guess at the structure, which DFT may not use (32 atoms): 13 s on 4 vCPUs (AMD EPYC).", "The learned potential PET-OMat, screening and relaxations of candidate slabs, 4 runs: from 4.9 min (at most 96 atoms, 1 face) to 12 min (at most 96 atoms, 10 faces) on 16 vCPUs (AMD EPYC), summing to 28 min.", "r²SCAN+U relaxation in a fixed cell, 12 runs (spin-polarised): from 1.7 min (32 atoms, 75 k-points, 5 steps) to 37 min (96 atoms, 8 k-points, cell with vacuum, 15 steps) on 16 vCPUs (AMD EPYC), summing to 97 min.", "r²SCAN+U single point, 15 runs (spin-polarised): from 17 s (32 atoms, 90 k-points) to 14 min (96 atoms, 30 k-points, cell with vacuum) on 16 vCPUs, summing to 34 min.", "r²SCAN+U single point with band energies, 4 runs (spin-polarised): from 12 s (32 atoms, 54 k-points, bands at 1 k-point) to 6.8 min (96 atoms, 15 k-points, bands at 22 k-points, cell with vacuum) on 16 vCPUs (AMD EPYC), summing to 18 min.", "r²SCAN+U single point with band energies (32 atoms, 24 k-points, bands at 1 k-point, spin-polarised): 62 s on 4 vCPUs (Intel Xeon).", "HSE06 single point with band energies (32 atoms, 24 k-points, bands at 3 k-points, spin-polarised): 59 s on 16 vCPUs (AMD EPYC).", "HSE06 single point, with its SCF unconverged, 3 runs (64 atoms, 6 k-points, spin-polarised, cell with vacuum): 9.9 to 14 min each on 16 vCPUs (AMD EPYC), summing to 34 min.", "HSE06 single point, unfinished, 3 runs (64 atoms, 6 k-points, spin-polarised, cell with vacuum): 6.7 h each on 16 vCPUs (AMD EPYC), summing to 20 h.", "Together these used 376 vCPU-hours.", "These runs were for 5 cuts of its faces together."]}}